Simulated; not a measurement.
{"property": "XPS core-level shifts at a defect", "host": "4H-SiC", "formula": "SiC", "space_group": "P6_3mc", "defect": "C on a site of Si next to O on a site of C", "symbol": "C_Si–O_C(+2)", "charge": 2, "series": ["Core-level shifts of O in 4H-SiC", "Core-level shifts of the host's atoms around a guest on a site of C next to C on a site of Si in 4H-SiC"], "method": "Every value is calculated by DFT, and not measured, in the plane-wave PAW program VASP 6.6.1. The cell has 160 sites, on a lattice from r²SCAN in our DFT code, with one mean-value k-point, a cutoff of 410 eV and the PAW files C, O and Si_GW. The start is the lowest state of this charge in an earlier search of many sites, shapes and spins, in r²SCAN and HSE06. Its relaxation is in the meta-GGA r²SCAN, as a closed shell. That state's bonds, charges and core levels are used to choose at most three atoms, within 5.5 Å of the defect. On that structure, r²SCAN, the screened hybrid HSE06 and the GGA PBEsol give each one's binding energy as the difference of two total energies (ΔSCF), without and with a whole core hole. Its electron leaves the cell, the valence electrons relax, and the atoms and the other core electrons are held. The hole has no spin, and there is no spin–orbit coupling. Such an energy holds a constant of the PAW file, so only its shift is given, from a reference in the same supercell. Our own code aligns each cell with the perfect one by its far atoms' core levels, and takes out the potential of a charged defect's images, as Kumagai and Oba's point charges (Phys. Rev. B 89, 195205) in the crystal's calculated static permittivity. Bader charges are from critic2, with the smooth valence density summed in the whole density's basins, so they can differ from all-electron ones. The warm-ups start from neutral atoms' density, which in a charged cell draws a harmless warning from VASP's mixer (BRMIX).", "definitions": "A positive shift is to a higher binding energy. It's that between two peaks of one sample, with one Fermi level, in the limit of few defects. A defect that moves the Fermi level also moves all the peaks together, which isn't counted. A charged defect's own potential is counted, with no screening by free carriers or by a nearby defect of the other sign. The initial-state part is from the Kohn–Sham core level in the ground state, and the screening part is the rest, which is negative where the electrons screen the hole better than at the reference. The final state is the one that an SCF with a closed shell reached, and there are no satellites, widths or intensities. Few atoms lie beside a dilute defect, so a shift doesn't show that its peak could be seen. A small v is a vacancy.", "lab_check": "This method missed its lab check, whose mark was a mean miss of 25%. On 36 shifts of a host's atom with one or two known bonds changed, r²SCAN's mean miss was 0.63 eV, or 56% of the measured shifts' mean size (59% in HSE06 and 52% in PBEsol). Of the 34 that were measured at 0.3 eV or more, it gave 33 the right sign and 1 almost no shift, but it gave the smaller shift of Si–H in silicon the wrong sign. All are lines of O, C, Si, Ge or As, so no metal's line was checked, and none was measured at a lone defect in a bulk crystal. They are of the same bond at a surface, at an interface or in a film, where its strain, screening and charge differ. Our shift was too large in 13 of the 14 where our defect was charged (mostly O–H), and too small in 15 of the 22 where it was neutral. On 6 shifts between two forms of a guest, mostly in heavily doped or implanted samples, r²SCAN's mean miss was 2.55 eV (89%), with every sign right. Most of that miss is from two shifts in SiO₂ between forms of opposite charge, which it made about 2.5 times too large.", "known_error": "In our tests in r²SCAN, a cell about twice as large moved 35 shifts at 16 charged defects by a mean 0.02 eV (1.5% of their mean size) and at most 0.08, and 12 shifts at 6 neutral ones by a mean 0.04 eV (6%) and at most 0.15, at a deep defect in silicon. A cutoff of 600 eV with harder PAW files for the light elements moved 20 shifts by a mean 0.01 eV (0.7%). Like atoms' core levels in the perfect cells differ by up to 0.04 eV, and mostly by under 0.01, so a shift of under 0.1 eV means little. Searching 61 defects again, with three times the random moves, found a lower state at 7 of their 183 stable charges (4%).", "notes": ["In our tests on a few gas molecules, the frozen core of this PAW file for Si made Si 2p shifts about 10% larger than all-electron ΔSCF's in PySCF with bonds to F or Cl, and about 20% with bonds to O."], "lines": [{"line": "O 1s", "atom": "O2", "which": "the defect's own O", "neighbours_in_r²SCAN": "3 Si at 1.84 Å", "Bader_charge_in_r²SCAN_e": -1.66, "against": "the line of O_C(+2) in the same crystal", "shift_eV": {"r²SCAN": -0.42, "HSE06": -0.42, "PBEsol": -0.39}, "agreement_between_methods": "The three methods agree on the sign. They span 0.03 eV, or 7% of their mean size.", "parts_in_r²SCAN_eV": {"initial_state": -0.96, "screening": 0.54}, "alignment_and_images_included_in_r²SCAN_eV": -0.09, "reference_sites_in_r²SCAN": [{"neighbours": "4 Si at 2.00 to 2.02 Å", "Bader_charge_e": -1.66}]}, {"line": "C 1s", "atom": "C1", "which": "part of the defect itself, on no site of C's own or sharing one", "neighbours_in_r²SCAN": "3 C at 1.52 to 1.53 Å", "Bader_charge_in_r²SCAN_e": 0.01, "against": "the mean line of C's sites in the perfect crystal", "note": "With the hole the far atoms feel only part of the charge that they do of a hole in the perfect crystal (56% in r²SCAN and 54% in PBEsol). So some charge may have fallen towards that hole, or another final state may lie close by, and this shift is less sure.", "shift_eV": {"r²SCAN": 4.0, "HSE06": 4.32, "PBEsol": 3.67}, "agreement_between_methods": "The three methods agree on the sign. They span 0.65 eV, or 16% of their mean size.", "parts_in_r²SCAN_eV": {"initial_state": 4.63, "screening": -0.63}, "alignment_and_images_included_in_r²SCAN_eV": 0.58, "reference_sites_in_r²SCAN": [{"share": 0.5, "neighbours": "4 Si at 1.88 to 1.90 Å", "Bader_charge_e": -2.73, "shift_from_the_mean_eV": -0.03}, {"share": 0.5, "neighbours": "4 Si at 1.89 Å", "Bader_charge_e": -2.73, "shift_from_the_mean_eV": 0.03}]}, {"line": "Si 2p", "atom": "Si7", "which": "the Si whose bonds the defect changes most, or one of several such, which is on or near a site of its own, 1.8 Å from the nearest part of the defect", "neighbours_in_r²SCAN": "1 O at 1.84 Å and 3 C at 1.84 to 1.86 Å", "Bader_charge_in_r²SCAN_e": 2.81, "against": "the line of Si on the same kind of site in the perfect crystal", "shift_eV": {"r²SCAN": 1.7, "HSE06": 1.72, "PBEsol": 1.61}, "shift_from_the_mean_line_of_all_its_sites_eV": {"r²SCAN": 1.68, "HSE06": 1.7, "PBEsol": 1.59}, "agreement_between_methods": "The three methods agree on the sign. They span 0.11 eV, or 7% of their mean size.", "parts_in_r²SCAN_eV": {"initial_state": 1.58, "screening": 0.12}, "alignment_and_images_included_in_r²SCAN_eV": 0.57, "reference_sites_in_r²SCAN": [{"is_this_atom's": true, "share": 0.5, "neighbours": "4 C at 1.88 to 1.89 Å", "Bader_charge_e": 2.74, "shift_from_the_mean_eV": -0.02}, {"share": 0.5, "neighbours": "4 C at 1.89 to 1.90 Å", "Bader_charge_e": 2.73, "shift_from_the_mean_eV": 0.02}]}], "structure_in_r²SCAN": {"shape": "One C lies 0.51 Å from a 4-fold site of Si, with 3 C at 1.52 to 1.53 Å. One O lies 0.35 Å from a 4-fold site of C, with 3 Si at 1.84 Å. Those two atoms are 2.74 Å apart. The site of Si that holds C is of kind 1 of 2, which has 4 C at 1.88 to 1.89 Å in the perfect crystal. The site of C that holds O is of kind 1 of 2, which has 4 Si at 1.88 to 1.90 Å in the perfect crystal.", "largest_force_eV_per_Å": 0.02, "triplet_above_the_closed_shell_at_this_structure_and_k_point_eV": 1.81, "nearest_and_most_shifted_atoms": {"columns": "atom, x, y and z (Å from the defect's middle), Bader charge (e), and initial-state shift (eV; C 1s, O 1s and Si 2p) from its own site in the perfect crystal, or for one of the defect's own atoms from its reference", "rows": ["C1 -1.117 -0.646 0.463 +0.01 +4.63", "O2 1.117 0.647 -0.463 -1.66 -0.96", "C3 -2.082 0.317 -0.215 -1.79 +2.01", "C4 -0.767 -1.965 -0.215 -1.79 +2.01", "C5 -0.771 -0.445 1.937 -1.81 +1.93", "Si6 0.888 0.513 -2.282 +2.81 +1.56", "Si7 2.453 -0.390 0.268 +2.81 +1.58", "Si8 0.888 2.322 0.269 +2.81 +1.58", "Si9 -3.816 -0.453 0.326 +2.71 +0.88", "Si10 -2.299 -3.081 0.326 +2.71 +0.88", "Si11 -2.302 -1.330 2.810 +2.70 +0.85", "C12 2.402 3.168 -0.348 -2.73 +0.67", "C13 3.943 0.497 -0.348 -2.73 +0.67", "C14 0.849 2.270 -2.848 -2.73 +0.73", "C15 2.390 -0.400 -2.847 -2.73 +0.74", "C16 2.338 -0.388 2.125 -2.71 +0.92", "C17 2.343 -2.140 -0.341 -2.71 +0.94"]}, "references": {"O_C(+2)": "One O lies on a 4-fold site of C, with 4 Si at 2.00 to 2.02 Å. The site of C that holds O is of kind 1 of 2, which has 4 Si at 1.88 to 1.90 Å in the perfect crystal."}, "primitive_cell_Å": ["3.0779 0.0000 0.0000", "-1.5390 2.6655 0.0000", "0.0000 0.0000 10.0772"], "supercell_matrix": [[0, 4, 0], [2, -1, -1], [-5, -2, 0]], "nearest_image_Å": 12.3}, "run_times": ["r²SCAN relaxation in VASP, with core levels and a triplet's single point, 2 runs (160 atoms): 336 to 726 s each on 16 vCPUs (AMD EPYC, Intel Xeon).", "r²SCAN relaxation of the perfect cell in VASP, with core levels and Bader charges (160 atoms): 369 s on 16 vCPUs (AMD EPYC).", "r²SCAN single point in VASP, and its Bader charges in critic2, 3 runs (160 atoms): 195 to 310 s each on 16 vCPUs (AMD EPYC, Intel Xeon).", "r²SCAN single points without a core hole and with each, in VASP, from a semilocal warm-up, 4 runs (160 atoms): 379 to 776 s each on 16 vCPUs (AMD EPYC).", "HSE06 single point without a core hole, in VASP, from a semilocal warm-up, 3 runs (160 atoms): 609 to 713 s each on 16 vCPUs (AMD EPYC).", "HSE06 single point with a core hole, in VASP, from a semilocal warm-up, 8 runs (160 atoms): 397 to 933 s each on 16 vCPUs (AMD EPYC).", "PBEsol single points without a core hole and with each, in VASP, from a semilocal warm-up, 4 runs (160 atoms): 113 to 384 s each on 16 vCPUs (AMD EPYC).", "PBEsol single point without a core hole, in VASP, from a semilocal warm-up (160 atoms): 72 s on 16 vCPUs (AMD EPYC)."]}